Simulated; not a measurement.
{"molecule": "CrO2(NEtMe)2", "what": "The cross section and rate for the ionisation of bis(ethylmethylamido)dioxochromium by electrons, with its polarisability, in the gas", "formula": "C6H16CrN2O2", "ligands": {"NEtMe": "ethylmethylamido"}, "about": "Each species is calculated as one molecule in vacuum, in its lowest form found. Molecules are chosen to fill series, and some have never been made.", "series": ["The ions of CrO2X2, in the gas"], "method": {"structure": "The lowest form found of the neutral, a singlet, from starts that the learned potential OrbMol-v2 proposed. It was relaxed in ωB97X-D3(BJ), in PySCF.", "cross_section": "The binary-encounter-Bethe (BEB) model of Kim and Rudd (Phys. Rev. A 50, 3954), a formula with no fitted constant, on the binding and kinetic energies of Hartree–Fock orbitals from PySCF 2.15.1. Those are in def2-TZVP. The level with the largest share (99%) of the orbital that ωB97X-D3(BJ)'s ion lacks is moved to ωB97M-V's vertical ionisation energy, as is any that lies above that, and the others keep Hartree–Fock's energies, which are often too deep. The rates depend strongly on those levels, so they're rougher than the peak. It's the total over all the ions that a collision gives, but leaves out excitation followed by autoionisation. Orbitals of like energies are listed together. Atoms beyond Ne have that basis uncontracted, and SBKJC core potentials, after Huo and Kim (Chem. Phys. Lett. 319, 576). Ionisation from those cores is left out.", "on_G₀W₀'s_levels": "The same sum, on ωB97X-D3(BJ)'s orbitals in that basis, with their binding energies from PySCF's G₀W₀ (density-fitted, by analytic continuation), and with no level moved. Each estimates a band of the photoelectron spectrum, without spin–orbit coupling, though beyond about 20 eV a real band often breaks up into satellites. Levels that DFT puts deeper than 40 eV only keep DFT's energies, and are marked so. A level's make-up is Löwdin's, in the free atoms' orbitals.", "dipole_and_polarisability": "ωB97M-V without its VV10 term, in PySCF, with all electrons in x2c-TZVPPall and diffuse functions. The polarisability is the electronic part alone, from the dipole in small static fields."}, "checks_against_measurements": ["On 1 measured peak cross section of a transition metal's compound, BEB on Hartree–Fock's levels is off by 0.30 Å² (2.0%), but that is too few to judge. BEB on G₀W₀'s levels is off by 9.7%.", "The rates, and the cross sections away from the peak, aren't checked.", "On 23 measured first photoelectron bands of transition metals' compounds (mostly closed shells), G₀W₀ is off by a mean of 0.25 eV (2.6%) and at most 0.7 eV, which passes the limit of 5% that was set beforehand. Their deeper levels aren't checked.", "On 16 measured polarisabilities (of hydrides, halides, three metallocenes and OsO4), ωB97M-V is off by a mean of 0.31 Å³ (3.6%), which passes the limit of 6% that was set beforehand, as do its trends. It had no case like this one, so this counts as unchecked."], "doubts": ["Some of these results are doubtful; see the notes after them."], "vertical_ionisation_energy_eV": {"ωB97M-V": 7.71, "PBE0-D3(BJ)": 7.58, "r²SCAN-D4": 7.53, "B2GP-PLYP-D3(BJ)": 10.22}, "Hartree–Fock_orbitals_[binding_eV,kinetic_eV,electrons]": [[9.2, 48.4, 2, "moved to the ionisation energy"], [11.0, 48.2, 2], [12.7, 47.4, 2], [12.8, 62.2, 2], [13.1, 38.9, 2], [13.7, 36.5, 4], [14.1, 41.6, 2], [14.2, 55.9, 4], [14.5, 48.9, 2], [14.6, 43.6, 2], [15.2, 33.0, 4], [15.5, 34.9, 2], [15.6, 40.3, 2], [16.0, 77.7, 2], [16.7, 35.8, 2], [16.7, 72.1, 2], [16.9, 41.2, 2], [17.7, 34.7, 4], [18.2, 31.8, 4], [22.1, 39.2, 4], [24.9, 38.4, 4], [27.7, 37.5, 4], [32.9, 49.0, 4], [34.1, 84.3, 4], [67.4, 85.1, 6], [102.9, 46.8, 2], [306.2, 435.9, 12], [423.9, 601.9, 4], [560.2, 794.7, 4]], "BEB_cross_section_Å²": {"8 eV": 0.052, "10 eV": 0.432, "12 eV": 0.858, "15 eV": 2.19, "20 eV": 6.94, "30 eV": 14.9, "50 eV": 22.4, "70 eV": 24.6, "100 eV": 24.7, "200 eV": 20.4, "500 eV": 12.4, "1000 eV": 7.62}, "its_peak": {"eV": 84, "Å²": 24.9}, "BEB_rate_coefficient_for_Maxwellian_electrons_m³_per_s": {"kT = 2 eV": {"value": 5.8e-16, "with_the_methods'_highest_and_lowest_ionisation_energies": [2.4e-16, 6.3e-16]}, "kT = 3 eV": {"value": 4e-15, "with_the_methods'_highest_and_lowest_ionisation_energies": [2.6e-15, 4.2e-15]}, "kT = 5 eV": {"value": 2.6e-14, "with_the_methods'_highest_and_lowest_ionisation_energies": [2.1e-14, 2.7e-14]}, "kT = 10 eV": {"value": 1.5e-13, "with_the_methods'_highest_and_lowest_ionisation_energies": [1.4e-13, 1.5e-13]}}, "on_G₀W₀'s_levels": {"G₀W₀_levels_[binding_eV,kinetic_eV,electrons,make-up]": [[8.1, 50.5, 2, "70% N 2p"], [9.7, 53.0, 2, "46% N 2p"], [10.6, 66.1, 2, "95% O 2p"], [11.2, 50.5, 2, "41% O 2p, 22% N 2p"], [11.9, 42.1, 2, "28% C 2p, 28% H 1s"], [12.3, 65.0, 2, "40% O 2p, 22% C 2p"], [12.6, 41.7, 4, "39% C 2p, 31% H 1s"], [12.6, 61.4, 2, "37% O 2p, 22% C 2p"], [12.8, 47.2, 2, "37% C 2p, 26% H 1s"], [13.3, 43.6, 4, "51% C 2p, 22% H 1s"], [13.5, 63.2, 2, "32% C 2p, 31% O 2p"], [13.8, 56.0, 2, "35% C 2p, 26% O 2p"], [13.9, 76.5, 2, "44% O 2p, 33% Cr 3d"], [14.2, 37.5, 6, "51% C 2p, 25% H 1s"], [15.2, 32.5, 2, "52% C 2p, 22% H 1s"], [15.2, 36.0, 2, "48% C 2p"], [16.0, 34.7, 4, "48% C 2p, 22% N 2p"], [16.5, 30.9, 4, "51% C 2p, 22% H 1s"], [19.6, 40.1, 4, "30% H 1s, 24% C 2p"], [21.9, 39.4, 4, "38% C 2s, 30% H 1s"], [24.1, 38.6, 4, "53% C 2s, 26% H 1s"], [27.3, 89.1, 2, "85% O 2s"], [27.5, 58.9, 2, "32% N 2s, 21% C 2s"], [27.6, 52.9, 2, "38% N 2s, 25% C 2s"], [28.0, 70.0, 2, "53% O 2s"], [56.4, 83.5, 6, "97% Cr 3p", "DFT's"], [86.4, 45.9, 2, "95% Cr 3s", "DFT's"], [280.2, 435.5, 12, "99% C 1s", "DFT's"], [392.6, 601.4, 4, "100% N 1s", "DFT's"], [523.3, 793.9, 4, "100% O 1s", "DFT's"]], "BEB_cross_section_Å²": {"10 eV": 0.352, "12 eV": 1.05, "15 eV": 3.6, "20 eV": 9.7, "30 eV": 18.9, "50 eV": 26.9, "70 eV": 29.0, "100 eV": 28.8, "200 eV": 23.6, "500 eV": 14.2, "1000 eV": 8.68}, "its_peak": {"eV": 80, "Å²": 29.2}, "BEB_rate_coefficient_for_Maxwellian_electrons_m³_per_s": {"kT = 2 eV": 7e-16, "kT = 3 eV": 5.4e-15, "kT = 5 eV": 3.5e-14, "kT = 10 eV": 1.9e-13}, "agreement": "Its first level, at 8.06 eV, is 5% above ωB97M-V's vertical ionisation energy. Its peak is 17% above that on Hartree–Fock's levels, and its rate at kT = 3 eV is 35% above theirs."}, "in_ωB97M-V": {"dipole_moment_D": 4.26, "mean_polarisability_Å³": 20.8}, "atoms_in_ωB97X-D3(BJ)_Å": "Cr 0.000 0.000 0.000; O 1.177 -0.893 0.497; O -0.419 -0.164 -1.488; C -1.449 3.281 0.290; C -0.202 2.789 -0.446; N 0.494 1.710 0.243; C 1.280 2.098 1.398; H -1.928 4.100 -0.269; H -2.180 2.466 0.401; H -1.204 3.657 1.295; H 0.510 3.625 -0.580; H -0.477 2.432 -1.450; H 1.914 2.968 1.147; H 0.649 2.377 2.263; H 1.931 1.267 1.703; C -1.163 -2.254 2.602; C -1.236 -0.741 2.416; N -1.427 -0.360 1.018; C -2.798 -0.375 0.546; H -2.082 -2.746 2.249; H -0.312 -2.660 2.035; H -1.027 -2.508 3.666; H -0.311 -0.276 2.790; H -2.064 -0.311 3.011; H -3.273 -1.351 0.750; H -3.398 0.405 1.052; H -2.829 -0.195 -0.536", "notes_on_the_results": {"doubts": ["The double hybrid lies 2.52 eV outside the other functionals' range for the vertical ionisation energy. Either side may be wrong, as where one determinant describes a species badly.", "In ωB97M-V, CrO2(NEtMe)2⁺ at the neutral's structure is a mixture of spins (⟨S²⟩ is 1.00, against 0.75 for a pure doublet), and no energy is corrected for that."]}, "run_times": ["ωB97X-D3(BJ) relaxations of a neutral species, with its vibrations, and its single points in four functionals and with spin–orbit coupling, and its ions at that structure, its Hartree–Fock orbitals and its dipole in small fields, in PySCF (27 atoms): 2,222 s on 16 vCPUs (Intel Xeon).", "ωB97X-D3(BJ) single points of a neutral and its cation, with the neutral's Hartree–Fock orbitals and G0W0 levels, in PySCF (27 atoms): 314 s on 16 vCPUs (AMD EPYC)."]}